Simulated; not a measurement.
{"formula": "BaCuNpSe3", "space_group": "P2_1/m", "property": "effective masses", "method": {"name": "r²SCAN+rVV10 without spin–orbit coupling or phonons, as the bare bands' conductivity masses, averaged over each edge's carriers at 300 K", "program": "The DFT code and BoltzTraP2 26.3.1", "known_error": "We have no test on magnets or on f bands, whose masses depend strongly on the functional."}, "notes": ["A carrier's mass is the harmonic mean over directions.", "The distance to the next band is the least at one k-point, among the states within 0.1 eV of the edge.", "A density-of-states mass is that of one band with both spins which would hold as many carriers.", "The moments are held in their order, which a real crystal may have lost at 300 K. Another order, even of nearly the same energy, can halve or double a heavy mass.", "In reality an actinide's 5f bands are much changed by spin–orbit coupling and by correlation, which are left out, so the figures for any edge that is made of them are only a rough guide.", "Coordinates of k are in the reciprocal axes of the conventional cell.", "The remaining notes are on the crystal's structure and ground state.", "A partly filled 5f shell has several states in r²SCAN, and a calculation can end in one that is up to 0.1 eV per atom above the lowest, with another gap and another ranking of the magnetic orders.", "The ground state's moments on neptunium are the spins alone, without the orbital moments that spin–orbit coupling brings. The real moments on neptunium, and their order, may be quite different, or they may vanish.", "r²SCAN puts the filled 5f levels of neptunium too high and the empty ones too low, so the real gap may be much wider than r²SCAN's.", "With spin–orbit coupling a gap in r²SCAN+rVV10 is usually too narrow, so it needn't be nearer the real one than the gap without.", "r²SCAN+rVV10 can choose the wrong magnetic order, or give one to a crystal that really has none."], "caution": "Some of these results are doubtful; see the notes after them.", "structure": {"cell": {"a": 4.215, "b": 10.856, "c": 7.27, "beta": 106.87}, "sites": [["Ba", "2e", 0.2534, 0.25, 0.5096], ["Cu", "2e", 0.5263, 0.25, 0.0656], ["Np", "2a", 0, 0, 0], ["Se", "2e", 0.9296, 0.25, 0.8633], ["Se", "4f", 0.3632, 0.5677, 0.7252]], "relaxed_in": "r²SCAN+rVV10", "starting_structure": "a calculated one from the Open Quantum Materials Database"}, "values": {"electron_mass_mₑ": 0.39, "electron_masses_by_direction_mₑ": {"at 2° from a": 0.19, "at 2° from the normal to the ab plane": 0.66, "along b": 0.99}, "electron_density_of_states_mass_mₑ": 0.3, "effective_density_of_conduction_states_at_300_K_per_cm3": 4.1e+18, "conduction_bottom_at": "zone-boundary point k = (0, 0, 0.5)", "distance_to_the_next_conduction_band_of_its_spin_eV": 0.37, "distance_to_the_conduction_bottom_of_the_other_spin_eV": 0.33, "hole_mass_mₑ": 1.1, "hole_masses_by_direction_mₑ": {"at 2° from a": 0.46, "at 2° from the normal to the ab plane": 2.5, "along b": 6.1}, "hole_density_of_states_mass_mₑ": 1.0, "effective_density_of_valence_states_at_300_K_per_cm3": 2.7e+19, "valence_top_at": "Γ", "distance_to_the_next_valence_band_of_its_spin_eV": 0.0, "distance_to_the_valence_top_of_the_other_spin_eV": 1.05}, "ground_state": {"method": "r²SCAN+rVV10", "program": "dft", "energy_above_hull_meV_per_atom": 0, "magnetic_order": "ferromagnetic", "kind_of_order_is_decided_in_this_method": false}, "notes_on_the_results": {"notes": ["Spin–orbit coupling, which is left out, takes much of r²SCAN+rVV10's gap, so the real masses may be far from these, and even several times lighter.", "The gap of these bands, 0.27 eV, is well under HSE06's, 0.99, so a light band's mass is probably too light.", "The remaining notes are on the crystal's structure and ground state.", "The crystal's structure is within 0.1 Å of space group Cmcm.", "The magnetic order is undecided, since the lowest states are too close to rank with confidence.", "The gap depends on the order: in r²SCAN+rVV10 and on the same k-points, another state, with opposed spins and no net moment, has a gap that is 0.19 eV wider."]}, "run_times": {"this_property": ["r²SCAN+rVV10 single point with band energies, 6 runs (12 atoms, 120 k-points, spin-polarised): from 7.9 min (bands at 257 k-points) to 16 min (bands at 320 k-points) on 16 vCPUs (Intel Xeon), summing to 70 min.", "BoltzTraP2, band interpolation and Boltzmann transport (12 atoms, 7 bands, 759 irreducible k-points): 28 s on 4 vCPUs (AMD EPYC).", "Together these used 19 vCPU-hours."]}}